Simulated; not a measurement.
{"formula": "Rb2V3Cl8", "space_group": "C2/m", "property": "band gap", "method": {"name": "HSE06, without phonons or spin–orbit coupling", "program": "dft", "known_error": "In our tests on 44 magnetic insulators of 3d metals, HSE06 missed the measured gap, mostly an edge of absorption, by 0.7 eV on average, and was usually too wide."}, "notes": ["The least direct gap is taken within one spin.", "HSE06's band edges were sought on its k-mesh, at points where the ground state's bands lie at or near their edges, and where its own levels pointed to a narrower gap. So a place that symmetry doesn't fix is usually taken from those bands, and is only rough.", "Excitations within a partly filled d shell can absorb light far below this gap.", "Coordinates of k are in the reciprocal axes of the conventional cell.", "The remaining notes are on the crystal's structure and ground state.", "r²SCAN+U+rVV10 can choose the wrong magnetic order, or give one to a crystal that really has none."], "caution": "The crystal's structure or ground state is in some doubt; see the notes after the results.", "values": {"band_gap_eV": 4.12, "gap_type": "indirect", "valence_top_at": "near k = (0.67, 0.5, −0.29)", "conduction_bottom_at": "Γ", "least_direct_gap_eV": 4.18, "least_direct_gap_at": "near k = (0.01, 0.53, −0.2)", "sizes_of_the_largest_moments_within_atomic_spheres_μB": {"V": 2.5}}, "structure": {"cell": {"a": 15.559, "b": 7.355, "c": 6.457, "beta": 106.79}, "sites": [["Rb", "4i", 0.2601, 0, 0.8249], ["V", "2a", 0, 0, 0], ["V", "4h", 0, 0.2547, 0.5], ["Cl", "4i", 0.0922, 0, 0.3934], ["Cl", "4i", 0.4001, 0, 0.5575], ["Cl", "8j", 0.0911, 0.2367, 0.8872]], "relaxed_in": "r²SCAN+U+rVV10 (U = 1 eV on V)", "starting_structure": "a calculated one from the Alexandria database"}, "ground_state": {"method": "r²SCAN+U+rVV10", "program": "dft", "energy_above_hull_meV_per_atom": 60, "band_gap_eV": 3.08, "magnetic_order": "ferrimagnetic", "kind_of_order_is_decided_in_this_method": false}, "notes_on_the_results": {"notes": ["Both edges belong to the majority spin.", "The remaining notes are on the crystal's structure and ground state.", "The magnetic order is undecided, since the lowest states are too close to rank with confidence.", "The gap depends on the order: in r²SCAN+U+rVV10 and on the same k-points, another state, with opposed spins and no net moment, has a gap that is 0.09 eV narrower.", "In its magnetic order, a distortion shifts atoms by up to 0.01 Å, which is averaged out in the structure that is given."]}, "run_times": {"this_property": ["HSE06 single point with band energies (13 atoms, 16 k-points, bands at 8 k-points, spin-polarised): 51 s on 16 vCPUs (Intel Xeon)."]}}